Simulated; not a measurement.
{"material": "amorphous SiO₂/largely crystalline HfO₂ with an oxide layer of 75% Al and 25% P", "family": "dipole layers between amorphous silica and largely crystalline hafnia", "design": {"dopant": "Al", "codopant": "P", "share": 25}, "added_cations_1e14_per_cm2": {"Al": 5.44, "P": 1.81}, "method": "Learned potentials made this structure. NEP89 quenched the two films, and PET-MAD relaxed them, and then, with every mass set to 25 u, melted the middle of the stack at 5000 K, held it at 3200 K for 4.5 ps, cooled it to 1400 K in 9 ps and then to 100 K, and relaxed it. r²SCAN at 500 eV (PAW, Γ point, dipole correction) then relaxed it for up to 12 steps, towards 0.12 eV/Å. Atoms tagged 0 stayed where the potentials put them, and those tagged 2 moved as one body. The undoped stacks' and crystalline oxides' values were calculated beforehand in the DFT code, with the same PAW files. A threshold shift is the vacuum step of a blank, which is the same stack with a layer of HfO₂, less this stack's. In trials with P alone, no chain of bonds joined the silica to the hafnia in 3 of 16 cells. The shift of such a cell is that of two separate faces with the oxide between them, and not of a bonded gate stack.", "check_against_measurements": "This method missed its check: for six elements, differences between mean shifts were 0.32 V off, where 0.25 was allowed and predicting no change gives 0.44. That supports a large change's direction, and not its size. The other quantities are unchecked. Measured with Al alone, in other stacks: +40 mV for each 10¹⁴/cm² (Suarez-Segovia et al., IEEE Electron Device Letters), and +0.12 V for 0.56 nm of its oxide (Zheng et al., IEEE Transactions on Electron Devices, 2022). No measured shift was compared for P.", "limits": "There is no silicon channel, gate metal or fixed charge, and the layer was put at the interface by hand. The potentials have no explicit long-range electrostatics. PET-MAD's energies favour large dipoles more than r²SCAN's do, so it probably exaggerates differences between layers. The slab's free faces can set its gap. The melt's height is fixed by an assumed volume for each oxide, which the added thickness mostly repeats.", "note": "This is one small glass. Its step scatters from glass to glass by 0.6 to 1.2 V, depending on the layer, so only the mean of many is a prediction. A state's shares are as the DFT code divides it among the atoms, and another division would give other shares.", "zero_of_the_shifts": "The blank only adds HfO₂ to HfO₂, which should shift nothing, yet its vacuum step lies 0.26 ± 0.05 V from that of the stack with no layer, for an unknown cause. So the zero of these shifts is unsure by about that much, and those from the blank were mostly more negative than the measured ones.", "threshold_shift_of_all_cells_V": {"mean": 0.041, "standard_error": 0.094, "cells": 127, "mean_from_the_stack_with_no_layer": 0.302}, "r2SCAN": {"vacuum_step_hafnia_less_silica_eV": -0.637, "slab_gap_eV": 4.015, "highest_filled_state_shares": {"O": 0.96, "Si": 0.0, "Hf": 0.04, "Al": 0.0, "P": 0.0}, "lowest_empty_state_shares": {"O": 0.36, "Si": 0.0, "Hf": 0.62, "Al": 0.01, "P": 0.01}, "threshold_shift_V": -1.043, "largest_force_left_eV_per_angstrom": 0.048, "dopants": {"Al": {"effective_coordination_number": 4.12, "oxygen_bond_angstrom": 1.79, "share_of_its_oxygens_on_Si": 0.52, "share_of_its_oxygens_on_Hf": 0.38}, "P": {"effective_coordination_number": 3.99, "oxygen_bond_angstrom": 1.528, "share_of_its_oxygens_on_Si": 0.12, "share_of_its_oxygens_on_Hf": 0.5}}, "Si_O_Si_bridges": 41, "oxygens_on_one_Si": 14, "O_O_bonds": 0}, "structure_from_the_learned_potentials": {"cell_angstrom": [10.5, 10.5, 29.0], "elements": "O O Si O O Si O Si Si O O O Si O O O O O O O O O O Si O O O O O Si Si O Si Si O O O O Si O O O O Si Si O Si Si Si O O Si Si O Si O O O Si O O O Si O Si O O Si O O O Si O O Hf O O O Hf O Hf O O O O O O Hf O O Hf O O O O O Hf O Hf O Hf O Hf O Hf Hf O Hf Hf Hf O Hf O O Hf O O Hf O Hf O Hf O O O O O O O O Hf Hf O Hf O O O O Hf O Hf O O O O O O O Al P Al Al O O O P O Al O Al O O O O O Al", "tags": "1011100100000111101111000110011001011110001000101000001011010010000110101212212112111221121111211222112222122221212121221122122111121112222112121111111111111111111111", "positions_angstrom": [[6.763, 7.104, 11.177], [4.267, 9.809, 8.741], [2.414, 0.134, 11.608], [1.026, 0.032, 12.461], [0.187, 2.324, 13.238], [1.011, 0.326, 6.694], [6.202, 9.382, 6.821], [7.519, 0.245, 12.031], [4.406, 6.244, 7.163], [1.91, 1.123, 5.592], [3.037, 5.492, 7.553], [6.726, 3.792, 5.133], [10.164, 8.204, 6.581], [1.183, 6.464, 9.882], [8.88, 0.501, 12.834], [3.675, 0.549, 12.531], [8.848, 3.625, 11.282], [7.624, 4.59, 7.551], [2.49, 9.278, 10.617], [6.132, 0.176, 12.913], [3.419, 5.29, 11.038], [2.513, 1.081, 10.22], [8.337, 10.475, 7.811], [10.288, 6.881, 9.123], [7.386, 8.302, 8.86], [1.862, 3.983, 9.289], [7.826, 9.448, 11.137], [5.408, 3.419, 7.415], [9.9, 5.67, 8.117], [6.653, 6.619, 12.707], [8.987, 5.603, 14.401], [10.489, 1.35, 7.399], [3.357, 1.663, 6.119], [1.923, 5.126, 10.408], [8.288, 2.269, 6.479], [1.08, 4.602, 11.736], [3.275, 8.851, 13.61], [1.624, 7.004, 13.566], [7.816, 8.031, 10.374], [9.252, 4.658, 5.629], [2.946, 2.609, 7.4], [0.332, 9.541, 5.968], [6.575, 0.007, 17.565], [2.288, 4.052, 7.728], [7.985, 3.82, 6.161], [8.599, 2.178, 9.115], [7.82, 2.817, 10.369], [4.647, 9.438, 7.2], [2.78, 10.232, 9.289], [0.233, 6.815, 5.946], [1.908, 10.267, 7.918], [6.268, 4.406, 8.404], [8.918, 1.454, 7.718], [4.84, 5.424, 5.797], [6.634, 8.55, 15.201], [10.433, 8.205, 8.195], [4.537, 4.179, 20.208], [6.61, 3.801, 9.852], [7.622, 9.087, 7.474], [9.228, 7.222, 10.303], [4.16, 0.255, 6.347], [5.475, 5.844, 8.371], [10.384, 0.758, 13.375], [4.175, 7.852, 6.953], [10.364, 5.351, 6.584], [8.543, 8.26, 6.422], [1.026, 4.237, 6.727], [4.199, 4.636, 12.331], [4.678, 3.137, 12.203], [4.233, 2.712, 5.203], [7.14, 1.57, 11.155], [5.255, 3.833, 5.818], [2.859, 0.575, 20.178], [6.684, 0.781, 23.807], [10.314, 2.299, 19.05], [6.687, 4.281, 23.817], [1.433, 0.779, 23.807], [4.282, 9.576, 18.307], [2.728, 9.522, 23.438], [1.302, 9.468, 18.463], [8.582, 5.335, 19.436], [9.454, 2.529, 22.048], [2.705, 6.978, 19.575], [8.222, 4.4, 15.232], [4.258, 5.633, 17.566], [9.126, 7.781, 23.859], [6.732, 6.028, 21.855], [4.071, 5.091, 15.758], [6.691, 5.727, 19.136], [6.729, 9.531, 21.85], [4.766, 5.996, 19.404], [7.726, 9.731, 15.146], [5.108, 7.988, 20.168], [7.97, 8.852, 19.464], [6.733, 2.538, 21.853], [9.002, 0.744, 18.453], [2.869, 9.184, 19.707], [1.481, 6.025, 21.855], [2.731, 2.525, 23.441], [6.685, 7.782, 23.808], [9.809, 9.487, 19.39], [0.169, 4.751, 20.098], [7.98, 9.528, 23.433], [4.201, 9.524, 22.048], [0.067, 0.779, 22.333], [7.981, 2.527, 23.437], [5.448, 0.886, 20.199], [7.981, 6.028, 23.44], [2.73, 6.023, 23.442], [0.066, 7.778, 22.334], [3.874, 7.775, 23.865], [8.301, 0.444, 16.606], [3.879, 4.273, 23.867], [6.898, 2.796, 13.738], [5.315, 7.775, 22.337], [2.455, 4.035, 16.005], [4.203, 6.026, 22.054], [2.308, 2.406, 17.036], [1.433, 7.775, 23.81], [0.07, 4.278, 22.338], [9.277, 6.402, 18.03], [6.177, 9.625, 19.518], [9.125, 0.776, 23.858], [9.452, 9.529, 22.042], [8.044, 5.904, 13.128], [3.873, 0.77, 23.86], [1.483, 2.535, 21.854], [6.442, 7.843, 13.735], [0.012, 0.715, 20.281], [5.166, 9.296, 15.354], [4.742, 0.356, 16.723], [5.32, 4.278, 22.341], [9.427, 6.828, 15.275], [3.813, 2.24, 19.843], [2.686, 0.482, 16.333], [4.206, 2.528, 22.054], [1.479, 9.526, 21.851], [9.129, 4.276, 23.861], [5.315, 0.776, 22.335], [0.118, 7.695, 20.219], [0.934, 9.994, 16.498], [1.436, 4.278, 23.815], [1.948, 2.856, 18.927], [9.453, 6.028, 22.051], [7.516, 2.236, 16.093], [9.557, 9.117, 17.142], [10.368, 0.27, 14.939], [8.77, 3.495, 18.832], [8.785, 7.479, 16.776], [7.084, 3.346, 15.141], [5.389, 1.898, 13.183], [1.506, 5.299, 13.363], [1.719, 8.442, 15.564], [5.404, 5.612, 12.818], [0.441, 1.647, 17.165], [2.571, 7.818, 14.456], [3.138, 4.717, 13.601], [4.534, 10.117, 13.802], [4.763, 1.226, 14.77], [1.19, 6.243, 20.086], [10.31, 4.859, 13.762], [5.785, 4.026, 15.579], [3.606, 6.919, 15.125], [4.224, 2.055, 17.798], [7.049, 7.571, 16.399], [10.153, 3.665, 12.349]]}, "structure_after_r2SCAN": {"cell_angstrom": [10.5, 10.5, 29.0], "elements": "O O Si O O Si O Si Si O O O Si O O O O O O O O O O Si O O O O O Si Si O Si Si O O O O Si O O O O Si Si O Si Si Si O O Si Si O Si O O O Si O O O Si O Si O O Si O O O Si O O Hf O O O Hf O Hf O O O O O O Hf O O Hf O O O O O Hf O Hf O Hf O Hf O Hf Hf O Hf Hf Hf O Hf O O Hf O O Hf O Hf O Hf O O O O O O O O Hf Hf O Hf O O O O Hf O Hf O O O O O O O Al P Al Al O O O P O Al O Al O O O O O Al", "tags": "1011100100000111101111000110011001011110001000101000001011010010000110101212212112111221121111211222112222122221212121221122122111121112222112121111111111111111111111", "positions_angstrom": [[6.711, 7.051, 11.128], [4.267, 9.809, 8.741], [2.347, 0.107, 11.591], [0.942, -0.014, 12.408], [0.174, 2.286, 13.203], [1.011, 0.326, 6.694], [6.202, 9.382, 6.821], [7.433, 0.213, 12.006], [4.406, 6.244, 7.163], [1.91, 1.123, 5.592], [3.037, 5.492, 7.553], [6.726, 3.792, 5.133], [10.164, 8.204, 6.581], [1.176, 6.464, 9.876], [8.797, 0.546, 12.778], [3.593, 0.533, 12.528], [8.756, 3.556, 11.321], [7.624, 4.59, 7.551], [2.473, 9.259, 10.596], [6.034, 0.135, 12.862], [3.362, 5.281, 11.021], [2.478, 1.066, 10.214], [8.337, 10.475, 7.811], [10.288, 6.881, 9.123], [7.386, 8.302, 8.86], [1.83, 3.972, 9.276], [7.793, 9.382, 11.177], [5.408, 3.419, 7.415], [9.9, 5.67, 8.117], [6.569, 6.584, 12.665], [8.889, 5.552, 14.373], [10.489, 1.35, 7.399], [3.357, 1.663, 6.119], [1.873, 5.106, 10.406], [8.288, 2.269, 6.479], [1.004, 4.575, 11.709], [3.198, 8.787, 13.534], [1.523, 6.963, 13.503], [7.786, 7.991, 10.374], [9.252, 4.658, 5.629], [2.946, 2.609, 7.4], [0.332, 9.541, 5.968], [6.394, -0.012, 17.537], [2.288, 4.052, 7.728], [7.985, 3.82, 6.161], [8.599, 2.178, 9.115], [7.762, 2.764, 10.361], [4.647, 9.438, 7.2], [2.776, 10.226, 9.287], [0.233, 6.815, 5.946], [1.908, 10.267, 7.918], [6.268, 4.406, 8.404], [8.918, 1.454, 7.718], [4.84, 5.424, 5.797], [6.5, 8.511, 15.152], [10.433, 8.205, 8.195], [4.393, 4.169, 20.168], [6.582, 3.778, 9.842], [7.622, 9.087, 7.474], [9.208, 7.196, 10.293], [4.16, 0.255, 6.347], [5.475, 5.844, 8.371], [10.307, 0.73, 13.33], [4.175, 7.852, 6.953], [10.364, 5.351, 6.584], [8.543, 8.26, 6.422], [1.026, 4.237, 6.727], [4.12, 4.599, 12.31], [4.552, 3.09, 12.14], [4.233, 2.712, 5.203], [7.055, 1.489, 11.061], [5.255, 3.833, 5.818], [2.689, 0.568, 20.14], [6.504, 0.778, 23.765], [10.13, 2.284, 19.012], [6.508, 4.278, 23.775], [1.253, 0.776, 23.766], [4.097, 9.556, 18.285], [2.549, 9.519, 23.396], [1.126, 9.452, 18.42], [8.419, 5.325, 19.398], [9.274, 2.526, 22.006], [2.537, 6.968, 19.545], [8.097, 4.332, 15.145], [4.096, 5.594, 17.55], [8.946, 7.778, 23.818], [6.552, 6.025, 21.813], [3.931, 5.055, 15.751], [6.533, 5.743, 19.085], [6.549, 9.528, 21.808], [4.614, 5.987, 19.385], [7.573, 9.706, 15.096], [4.952, 7.97, 20.141], [7.791, 8.851, 19.395], [6.554, 2.535, 21.811], [8.82, 0.732, 18.424], [2.669, 9.175, 19.688], [1.301, 6.022, 21.813], [2.551, 2.522, 23.399], [6.505, 7.779, 23.766], [9.637, 9.477, 19.355], [-0.002, 4.748, 20.068], [7.801, 9.525, 23.392], [4.021, 9.521, 22.006], [-0.113, 0.776, 22.292], [7.802, 2.524, 23.396], [5.263, 0.884, 20.156], [7.802, 6.025, 23.398], [2.55, 6.02, 23.401], [-0.114, 7.775, 22.292], [3.694, 7.772, 23.823], [8.115, 0.405, 16.597], [3.699, 4.271, 23.825], [6.711, 2.753, 13.689], [5.135, 7.773, 22.295], [2.302, 4.011, 15.952], [4.024, 6.023, 22.012], [2.123, 2.386, 17.001], [1.253, 7.772, 23.768], [-0.11, 4.276, 22.296], [9.142, 6.4, 18.013], [5.995, 9.616, 19.5], [8.946, 0.773, 23.817], [9.273, 9.526, 22.0], [7.968, 5.902, 13.099], [3.694, 0.767, 23.819], [1.304, 2.532, 21.812], [6.303, 7.813, 13.678], [-0.162, 0.703, 20.238], [5.03, 9.237, 15.335], [4.559, 0.319, 16.709], [5.14, 4.275, 22.3], [9.333, 6.751, 15.276], [3.631, 2.242, 19.808], [2.516, 0.471, 16.284], [4.026, 2.525, 22.012], [1.3, 9.523, 21.809], [8.949, 4.273, 23.819], [5.135, 0.773, 22.293], [-0.046, 7.691, 20.179], [0.786, 9.968, 16.451], [1.257, 4.275, 23.774], [1.761, 2.85, 18.882], [9.274, 6.025, 22.009], [7.376, 2.195, 16.035], [9.388, 9.101, 17.091], [10.262, 0.223, 14.873], [8.599, 3.496, 18.773], [8.652, 7.447, 16.737], [6.932, 3.302, 15.086], [5.202, 1.832, 13.137], [1.418, 5.254, 13.355], [1.6, 8.449, 15.469], [5.343, 5.554, 12.777], [0.271, 1.595, 17.131], [2.462, 7.784, 14.397], [3.055, 4.682, 13.569], [4.451, 10.049, 13.781], [4.645, 1.159, 14.743], [1.019, 6.236, 20.045], [10.221, 4.813, 13.738], [5.656, 4.006, 15.556], [3.468, 6.878, 15.102], [4.033, 2.034, 17.752], [6.927, 7.515, 16.329], [10.094, 3.62, 12.336]]}, "run_times": ["melt and quench of 2 cells with the learned potential PET-MAD, 64 runs (166 atoms): 2,057 to 5,194 s each on 4 vCPUs (AMD EPYC, Intel Xeon).", "r²SCAN relaxation, 127 runs (166 atoms): 99 to 726 s each on 16 vCPUs (AMD EPYC, Intel Xeon).", "HSE06 single point, 4 runs (166 atoms): 439 to 823 s each on 16 vCPUs (AMD EPYC, Intel Xeon)."]}